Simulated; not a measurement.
{"formula": "Ti2RhAu6", "space_group": "C2/m", "property": "relaxed structure and formation energy", "method": {"name": "r²SCAN", "program": "our DFT code", "known_error": "On alloys and other crystals with few anions or none in our tests, it missed measured formation enthalpies by 0.05 eV per atom and volumes by 1.5% on average. Its competing phases and elements may have used any of our builds. Put on one zero, their energies agreed within 0.13 meV per atom in nine of ten, but about one magnetic run in fifty ended in another state."}, "notes": ["A learned potential took the relaxation's first steps, and DFT finished it. No distortion of lower symmetry was looked for, except any that an order of spins or orbitals brings, so the crystal may be unstable against one.", "The values with spin–orbit coupling rest on a further run, with no atom moved and the spins started along c. All the others leave it out. In our tests on six compounds, our DFT code and VASP differed by 0.01 eV per atom on average in the coupling's effect on the formation energy.", "The hull is built from a list of measured and predicted phases of these elements, in the same method. Most of those were relaxed by a learned potential and then loosely by DFT, which in a few left the potential's cell as it was.", "In our tests the cohesive energies of 22 transition metals missed by 0.4 eV per atom on average, and a compound carries its elements' errors in proportion.", "The states at the Fermi level are averaged over about 0.1 eV.", "A label such as Au1 counts that element's sites, in the structure's order.", "The formation energy is relative to ω-Ti (lower in r²SCAN than its usual form), fcc Rh and fcc Au.", "Our list of phases has no other structure of this formula, so none was compared."], "caution": "Some of these results are doubtful; see the notes after them.", "values": {"formation_energy_eV_per_atom": -0.339, "energy_above_hull_meV_per_atom": 53, "cohesive_energy_eV_per_atom": 4.27, "band_gap_eV": 0.0, "states_at_fermi_level_per_eV_per_atom": 0.47, "unenhanced_sommerfeld_coefficient_mJ_per_K2_per_mol_of_atoms": 1.12, "density_g_per_cm3": 15.38, "volume_Å3_per_atom": 16.56, "magnetic_order": "ferromagnetic", "kind_of_order_is_decided_in_this_method": false, "net_moment_μB_per_formula_unit": 0.12, "formation_energy_with_spin_orbit_eV_per_atom": -0.365, "band_gap_with_spin_orbit_eV": 0.0, "states_at_fermi_level_with_spin_orbit_per_eV_per_atom": 0.46, "dimensions_of_bonding": 3, "is_polar": false, "nearest_neighbours_Å": {"Ti–Rh": 2.67, "Au–Au": 2.71, "Ti–Au": 2.76}, "neighbours": {"Ti": "2 Rh at 2.67 Å, 9 Au at 2.76 to 3.01 Å and 1 Ti at 3.34 Å", "Rh": "4 Ti at 2.67 Å and 8 Au (4 at 2.80, 2 at 2.88 and 2 at 2.98 Å) [cuboctahedron]", "Au1": "7 Au at 2.71 to 3.06 Å, 4 Ti (2 at 2.83 and 2 at 2.90 Å) and 1 Rh at 2.98 Å [cuboctahedron]", "Au2": "8 Au at 2.77 to 3.09 Å, 3 Ti (2 at 2.77 and 1 at 3.01 Å) and 1 Rh at 2.88 Å [cuboctahedron]", "Au3": "2 Ti at 2.76 and 2.81 Å, 2 Rh at 2.80 Å and 8 Au at 2.82 to 3.09 Å [cuboctahedron]"}, "shortest_distances_of_other_pairs_Å": {"Rh–Rh": 3.79}, "lowest_mixture_of_other_formulas": [{"formula": "TiAu4", "space_group": "I4/m", "share_of_atoms": 0.556, "formation_energy_eV_per_atom": -0.305, "structure_is_from": "the Materials Project"}, {"formula": "TiRhAu2", "space_group": "P4/nmm", "share_of_atoms": 0.444, "formation_energy_eV_per_atom": -0.501, "structure_is_from": "Alexandria"}], "energy_above_that_mixture_meV_per_atom": 53}, "structure": {"cell": {"a": 12.732, "b": 3.793, "c": 6.602, "beta": 110.77}, "sites": [["Ti", "4i", 0.4451, 0, 0.6949], ["Rh", "2a", 0, 0, 0], ["Au", "4i", 0.1026, 0, 0.659], ["Au", "4i", 0.2189, 0, 0.3361], ["Au", "4i", 0.3392, 0, 0.0028]], "relaxed_in": "r²SCAN", "before_relaxation": {"source": "a calculated one from the Alexandria database", "space_group": "C2/m", "cell": {"a": 12.818, "b": 3.836, "c": 6.642, "beta": 110.48}, "sites": [["Ti", "4i", 0.4455, 0, 0.6948], ["Rh", "2a", 0, 0, 0], ["Au", "4i", 0.1028, 0, 0.6581], ["Au", "4i", 0.2187, 0, 0.3359], ["Au", "4i", 0.3389, 0, 0.0029]]}}, "notes_on_the_results": {"notes": ["Its moments are too faint for the states to be ranked, so the kind of order isn't decided.", "DFT often gives a metal weak moments that the real one lacks, so this one's may not be real."]}, "run_times": {"relaxation_and_ground_state": ["The learned potential PET-MAD, first guess at the structure, which DFT may not use (9 atoms): 9 s on 4 vCPUs (Intel Xeon).", "Our DFT code, r²SCAN single point, 2 runs (9 atoms): 14 s (243 k-points, light settings) and 17 s (72 k-points, spin-polarised) on 4 vCPUs (AMD EPYC).", "Our DFT code, r²SCAN single point, 12 runs (spin-polarised): from 8 s (9 atoms, 243 k-points, light settings) to 69 s (18 atoms, 120 k-points, light settings) on 16 vCPUs (AMD EPYC), summing to 4.8 min.", "Our DFT code, r²SCAN relaxation, 2 runs (9 atoms, 270 k-points, spin-polarised, 5 steps): 25 to 26 s each on 16 vCPUs (AMD EPYC).", "Our DFT code, r²SCAN single point with band energies (9 atoms, 648 k-points, bands at 424 k-points, spin-polarised): 38 s on 16 vCPUs (AMD EPYC).", "Our DFT code, r²SCAN single point with density of states, 2 runs (9 atoms, 135 k-points, 1,080-point k-mesh for the density of states, spin-polarised): 25 to 30 s each on 16 vCPUs (AMD EPYC).", "Our DFT code, r²SCAN+SOC single point with density of states (9 atoms, 135 k-points, 1,080-point k-mesh for the density of states): 64 s on 16 vCPUs (AMD EPYC).", "Together these used 2.3 vCPU-hours."]}}